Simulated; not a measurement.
{"formula": "TiNb2Mo", "space_group": "P4/mmm", "property": "magnetic ground state among collinear orders", "method": {"name": "r²SCAN", "program": "dft", "known_error": "On metals with no moment on V to Ni or in an f shell in our tests, it told rightly whether a magnet has a net moment or is an antiferromagnet in 4 of 7, gave moments to 7 of 18 that have no magnetic order, and made weak magnets' moments several times too large. Its competing phases and elements may have used any of our builds. Put on one zero, their energies agreed within 0.13 meV per atom in nine of ten, but about one magnetic run in fifty ended in another state."}, "notes": ["The moments are spins alone, and a site's is that within a sphere whose radius is about 0.4 of its atom's shortest bond."], "caution": "Some of these results are doubtful; see the notes after them.", "values": {"magnetic_order": "antiferromagnetic", "kind_of_order_is_decided_in_this_method": false, "net_moment_μB_per_formula_unit": 0.0, "site_moments_μB": {"Ti": [0.41, -0.41]}, "list_of_orders": [{"order": "the ground state's order (spins opposed in all of the Ti–Ti pairs at 3.21 Å and all at 6.63 Å)", "energy_meV_per_magnetic_atom": -2.9}, {"order": "spins opposed in all of the Ti–Ti pairs at 3.21 Å and none at 6.63 Å (0.3 μB on Ti)", "energy_meV_per_magnetic_atom": -0.8}, {"order": "no moments", "energy_meV_per_magnetic_atom": 0}]}, "structure": {"cell": {"a": 3.219, "c": 6.609}, "sites": [["Ti", "1a", 0, 0, 0], ["Nb", "2h", 0.5, 0.5, 0.2631], ["Mo", "1b", 0, 0, 0.5]], "relaxed_in": "r²SCAN", "starting_structure": "a calculated one from the Alexandria database"}, "ground_state": {"method": "r²SCAN", "program": "dft", "energy_above_hull_meV_per_atom": 42}, "notes_on_the_results": {"notes": ["By their coarse meshes of k-points, the list's energies can be several meV off.", "Another structure of this formula, one from Alexandria in space group Immm, lies 26 meV per atom below the crystal.", "The magnetic order is undecided, since the lowest states are too close to rank with confidence. The values are for one of them. Spins are opposed in all of the Ti–Ti pairs at 3.22 Å and in none at 4.55 Å. The spins form alternating (111) layers, 2.2 Å apart. DFT often gives a metal weak moments that the real one lacks, so this one's may not be real.", "This is the lowest state found from 12 collinear starts. The list's distances and energies, per Ti, are from rougher runs with fewer k-points, on the structure relaxed from parallel spins. With the two compared states relaxed and with the full k-points, this state lies 2.1 meV per Ti below the state without moments."]}}